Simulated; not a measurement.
{"formula": "Au10ZnIn6", "space_group": "C2/m", "property": "Bader charges", "method": {"name": "r²SCAN, with Bader's analysis of the density", "program": "our DFT code", "known_error": "In our tests on over 100 crystals, our DFT code's and VASP's mean charges of an element differed by 0.01 e in the median, and by about 0.3 e at most, in perchlorates, where our DFT code's match a calculation with all the electrons."}, "notes": ["Sites are numbered by element in the order of the structure's list, and are given only where an element's atoms differ by 0.05 e or more.", "A Bader charge is not an oxidation state: in a salt it's usually smaller, and in an alloy it also counts how the atoms share the space.", "Our own script averages the atoms' charges, and gives any maximum of the density on a bond between two like atoms of a non-metal or metalloid to those atoms.", "Electrons between the atoms, as in an electride, count as an atom's unless the density has a maximum there.", "The values leave out spin–orbit coupling."], "values": {"mean_charges_e": {"Au": -0.54, "Zn": 0.51, "In": 0.81}, "charges_of_unlike_sites_e": {"Au1": -0.76, "Au2": -0.49, "Au3": -0.47, "Au4": -0.49}, "mean_basin_volumes_Å3": {"Au": 22.6, "Zn": 14.9, "In": 17.5}}, "structure": {"cell": {"a": 7.57, "b": 13.472, "c": 6.933, "beta": 102.15}, "sites": [["Au", "4g", 0, 0.3206, 0], ["Au", "4h", 0, 0.3768, 0.5], ["Au", "4i", 0.2222, 0, 0.7667], ["Au", "8j", 0.1283, 0.1062, 0.3659], ["Zn", "2a", 0, 0, 0], ["In", "4i", 0.3813, 0, 0.1711], ["In", "8j", 0.1865, 0.2214, 0.7394]], "relaxed_in": "r²SCAN", "starting_structure": "a calculated one from the Alexandria database"}, "ground_state": {"method": "r²SCAN", "program": "our DFT code", "energy_above_hull_meV_per_atom": 71, "magnetic_order": "none"}, "run_times": {"this_property": ["Our DFT code, r²SCAN single point with Bader charges (17 atoms, 288 k-points): 46 s on 16 vCPUs (Intel Xeon)."]}}